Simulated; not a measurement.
{"formula": "Ba3InSe4Cl", "space_group": "I4/mcm", "property": "electric field gradients and quadrupole couplings", "method": {"name": "r²SCAN+rVV10", "program": "dft", "known_error": "In our tests on 74 crystals, 83 quadrupole couplings of various elements lay typically 10% from the measured ones, and within 25% four times in five, though small ones can be far off."}, "notes": ["The gradients are for atoms at rest. Vzz is the tensor's principal value of largest size. A coupling is the size of eQVzz/h, for the isotope's tabulated quadrupole moment Q (Stone, IAEA, INDC(NDS)-0833, 2021). A site's number counts its element's sites in the structure's order.", "Spin–orbit coupling is left out, which can move the gradients at and beside In. In our tests it moved some heavy elements' by next to nothing, and Bi's in Bi₂Se₃ by over half.", "The remaining notes are on the crystal's structure and ground state.", "The gap in r²SCAN+rVV10 is typically 20 to 30% too narrow, by our tests."], "values": {"sites": {"Ba1": {"Vzz_1e21_V_per_m2": 3.78, "asymmetry": 0.0, "isotope": "137Ba", "quadrupole_coupling_size_MHz": 21.6, "highest_NQR_line_MHz": 10.8}, "Ba2": {"Vzz_1e21_V_per_m2": 4.83, "asymmetry": 0.09, "isotope": "137Ba", "quadrupole_coupling_size_MHz": 27.6, "highest_NQR_line_MHz": 13.8}, "In": {"Vzz_1e21_V_per_m2": -4.13, "asymmetry": 0.0, "isotope": "115In", "quadrupole_coupling_size_MHz": 77.1, "highest_NQR_line_MHz": 12.9}, "Se": {"Vzz_1e21_V_per_m2": 16.8, "asymmetry": 0.06}, "Cl": {"Vzz_1e21_V_per_m2": -1.2, "asymmetry": 0.0, "Vzz_axis": "along c", "isotope": "35Cl", "quadrupole_coupling_size_MHz": 2.37, "highest_NQR_line_MHz": 1.18}}}, "structure": {"cell": {"a": 8.527, "c": 15.142}, "sites": [["Ba", "4a", 0, 0, 0.25], ["Ba", "8h", 0.1527, 0.6527, 0], ["In", "4b", 0, 0.5, 0.25], ["Se", "16l", 0.1627, 0.6627, 0.3575], ["Cl", "4c", 0, 0, 0]], "relaxed_in": "r²SCAN+rVV10", "starting_structure": "a measured one from the Crystallography Open Database"}, "ground_state": {"method": "r²SCAN+rVV10", "program": "dft", "energy_above_hull_meV_per_atom": 0, "magnetic_order": "none"}, "notes_on_the_results": {"notes": ["By Löwdin's projections, Cl's p orbital along the axis of Vzz holds 1.86 electrons, and the two across it 1.81 each on average. These counts move charge from anions to cations, so they compare only between sites with like neighbours, and to about 0.03 electron. In our tests an imbalance of under 0.2 electron followed the gradient poorly."]}, "run_times": {"this_property": ["r²SCAN+rVV10 single point with electric field gradients (18 atoms, 75 k-points): 40 s on 4 vCPUs (AMD EPYC).", "r²SCAN+rVV10 single point (18 atoms, 75 k-points): 51 s on 4 vCPUs (AMD EPYC).", "Together these used 6.1 vCPU-minutes."]}}